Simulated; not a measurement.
{"formula": "Ba4HfO6", "space_group": "R-3c", "property": "Raman spectrum", "method": {"name": "harmonic modes at Γ, from force constants, Born charges and Raman tensors by perturbation theory in r²SCAN, with Placzek's formula for a powder's areas at 532 nm and 300 K, off resonance", "program": "The DFT code, with our own scripts for the modes, their symmetries and their areas", "known_error": "In our tests on 40 insulators, half of 110 measured Raman lines were met within 1.4%, and nine in ten within 7%; the line of largest area was the one that is measured strongest in 8 of 10 crystals (whose spectra we took from memory), and no efficiency was set against a measured one."}, "notes": ["Strongest means of largest area. Widths aren't calculated, and a narrow line may stand taller.", "Only a few kinds of bond are examined in naming a mode's motion, so it may also stretch others.", "The values leave out spin–orbit coupling.", "The remaining notes are on the crystal's structure and ground state.", "The gap in r²SCAN is typically 20 to 30% too narrow, by our tests."], "caution": "Some of these results are doubtful; see the notes after them.", "structure": {"cell": {"a": 10.391, "c": 12.909}, "sites": [["Ba", "6a", 0, 0, 0.25], ["Ba", "18e", 0.3612, 0, 0.25], ["Hf", "6b", 0, 0, 0], ["O", "36f", 0.0229, 0.1762, 0.4043]], "relaxed_in": "r²SCAN", "starting_structure": "a calculated one from the Alexandria database"}, "values": {"lines_allowed_by_symmetry": 14, "strongest_line_cm-1": 78, "strongest_line_percent_of_area": 28, "strongest_line_efficiency_1e-9_per_cm_per_sr": 33, "total_efficiency_1e-9_per_cm_per_sr": 120, "lines": [{"frequency_cm-1": 47, "symmetry": "Eg", "area_percent_of_strongest": null, "kinetic_energy_and_motion": "Ba 90%"}, {"frequency_cm-1": 78, "symmetry": "A1g", "area_percent_of_strongest": 100, "kinetic_energy_and_motion": "Ba 100%"}, {"frequency_cm-1": 79, "symmetry": "Eg", "area_percent_of_strongest": 2, "kinetic_energy_and_motion": "Ba 100%"}, {"frequency_cm-1": 112, "symmetry": "Eg", "area_percent_of_strongest": 92, "kinetic_energy_and_motion": "Ba 97%"}, {"frequency_cm-1": 130, "symmetry": "Eg", "area_percent_of_strongest": 12, "kinetic_energy_and_motion": "Ba 97%"}, {"frequency_cm-1": 187, "symmetry": "A1g", "area_percent_of_strongest": 28, "kinetic_energy_and_motion": "O 100%; turns HfO₆ groups"}, {"frequency_cm-1": 211, "symmetry": "Eg", "area_percent_of_strongest": 13, "kinetic_energy_and_motion": "O 88%; turns HfO₆ groups"}, {"frequency_cm-1": 228, "symmetry": "Eg", "area_percent_of_strongest": 3, "kinetic_energy_and_motion": "O 97%; turns HfO₆ groups"}, {"frequency_cm-1": 331, "symmetry": "Eg", "area_percent_of_strongest": 9, "kinetic_energy_and_motion": "O 99%; bends HfO₆ groups"}, {"frequency_cm-1": 365, "symmetry": "Eg", "area_percent_of_strongest": 25, "kinetic_energy_and_motion": "O 100%; bends HfO₆ groups"}, {"frequency_cm-1": 419, "symmetry": "Eg", "area_percent_of_strongest": 9, "kinetic_energy_and_motion": "O 100%; stretches Hf–O antisymmetrically"}, {"frequency_cm-1": 425, "symmetry": "A1g", "area_percent_of_strongest": 19, "kinetic_energy_and_motion": "O 100%; bends HfO₆ groups"}, {"frequency_cm-1": 448, "symmetry": "Eg", "area_percent_of_strongest": 34, "kinetic_energy_and_motion": "O 99%; stretches Hf–O antisymmetrically"}, {"frequency_cm-1": 583, "symmetry": "A1g", "area_percent_of_strongest": 16, "kinetic_energy_and_motion": "O 100%; stretches Hf–O symmetrically"}], "optical_modes_by_where_symmetry_allows_them": {"Raman": "4A1g + 10Eg", "infrared": "6A2u + 11Eu", "neither Raman nor infrared": "5A1u + 6A2g"}, "mean_electronic_permittivity": 4.01}, "ground_state": {"method": "r²SCAN", "program": "dft", "energy_above_hull_meV_per_atom": 58, "magnetic_order": "none"}, "notes_on_the_results": {"notes": ["Its lines under 50 cm⁻¹ aren't counted among the strongest, in the shares or in the efficiencies. They lie close to the laser's own line, and their areas go nearly as the inverse square of an unsure frequency. As calculated, and in percent of the strongest line above 50 cm⁻¹, the area is 35 at 47 cm⁻¹.", "The line at 112 cm⁻¹ is 92% as strong as the strongest, so a small error could make them change places.", "In the vibration at 78 cm⁻¹, with the largest move of an atom taken as 0.1 Å, the first-order changes of length include −0.07 to +0.09 Å for Ba–O (2.63 to 2.96 Å long, and changing most at 2.96).", "For the three strongest lines above 50 cm⁻¹, the sites with at least 15% of the kinetic energy are: Ba2 (100%) in the A1g line at 78 cm⁻¹; Ba2 (96%) in the Eg line at 112 cm⁻¹; O (99%) in the Eg line at 448 cm⁻¹. An element's sites are numbered in the structure's order.", "A separate calculation of its harmonic spectrum, by frozen waves, found no imaginary mode at its own wavevectors."]}, "run_times": {"this_property": ["r²SCAN DFPT Γ-point phonons, permittivity and Born charges with their ground state (22 atoms, 3×3×3 k-mesh, further k-points of its own for the field's response): 9.1 min on 4 vCPUs (AMD EPYC 7R43).", "r²SCAN DFPT Raman tensors and χ⁽²⁾ with their ground state (22 atoms, 3×3×3 k-mesh, further k-points of its own for the field's response): 82 s on 16 vCPUs (Intel Xeon).", "Together these used 58 vCPU-minutes."]}}